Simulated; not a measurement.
{"guest": "Zr", "face": "NiSi₂(111)", "about": "Zr in place of Si, from the face inwards. That bears on whether it gathers at the face of a growing film of NiSi2, or is buried in it. The face was cut from the crystal with a = 5.44 Å, with Si outermost.", "method": "Plane-wave PAW DFT in VASP 6.6.1, with its usual datasets at 450 eV. rev-vdW-DF2 made the structures, from the proposals of the learned potential PET-MAD. RPBE, BEEF-vdW and r²SCAN+rVV10 are single points on those, with all lengths scaled to each one's own lattice. The face is an ideal one, in a small cell with no other defect, and energies are electronic unless they say otherwise. The slab is Ni16Si32, 10.9 Å thick with its lowest 16 atoms held, in a cell of 0.51 nm² by 24.5 Å. Its k-mesh is 3×3 for structures and 5×5 for energies, which are extrapolated from a Gaussian smearing of 0.2 eV, and have a dipole correction. The slab's runs have no spin, and each state was tested for a magnet from one start in rev-vdW-DF2. Against rev-vdW-DF2's, lengths are +0.8% in RPBE, +0.3% in BEEF-vdW, -1.0% in r²SCAN+rVV10. The guest is counted from solid Zr, and the atom that it replaces from solid Si, which needn't be in equilibrium with this compound.", "search": "One Si atom was replaced in each of 4 of its planes. At each site, PET-MAD relaxed 32 starts up to 1.5 Å off the site, and DFT the lowest one or two that stayed within 2.4 Å of it and left the other atoms on theirs. Any structure in which whole planes of the film had slid was set aside, even if lower, since these values are for the unfaulted film. The guest may be lower between the atoms, on top of the face, or where a neighbour has filled the site, none of which is sought here, and nor is any barrier.", "known_errors": ["Our check against measurements, mostly quoted ones, had only lone atoms in pure metals, with no halogen and only two on a lattice site. It added the interstitials' zero-point energies. For the deepest H's energy against the enthalpy of solution in the bulk, in 14 cases (H), rev-vdW-DF2 was off by a mean 0.11 eV (24% of their mean size), and by 21% in the changes between them, which met our mark. The first figure is 42% in RPBE, 52% in BEEF-vdW and 23% in r²SCAN+rVV10. For the face's state against the deepest, beside the enthalpy of segregation, in 15 cases (C, S, Si and H), rev-vdW-DF2 was off by a mean 0.29 eV (23% of their mean size), and by 56% in the changes between them, which missed our mark. The first figure is 25% in RPBE, 25% in BEEF-vdW and 30% in r²SCAN+rVV10. Those on a lattice site were off by 0.70 eV (50%) and 0.75 eV (79%), against measurements that we had marked beforehand as weak.", "In random samples, the differences between a case's states and tops moved by a mean 0.01 eV (1% of their mean size) and at most 0.10 eV, in 174 cases, with two more k-points each way in rev-vdW-DF2. Lone atoms' formation energies then moved by a mean 0.01 eV (1% of their mean size) and at most 0.14 eV, in 171 cases. The Bader charges' grid wasn't tested.", "Our DFT code, a second code with its own datasets, differed on the energies between states and tops by a mean 0.02 eV (1% of their mean size) and at most 0.14 eV, in 122 cases, and in r²SCAN+rVV10 by a mean 0.02 eV (1% of their mean size) and at most 0.15 eV, in 122 cases. It didn't repeat the formation energies.", "On lattice sites, a larger slab moved those differences in rev-vdW-DF2 by a mean 0.11 eV (13% of their mean size) and at most 0.53 eV, in 18 cases, and the formation energies by a mean 0.09 eV (5% of their mean size) and at most 0.59 eV, in 20 cases.", "Between the atoms, a larger slab moved those differences in rev-vdW-DF2 by a mean 0.08 eV (4% of their mean size) and at most 0.37 eV, in 9 cases, and the formation energies by a mean 0.05 eV (4% of their mean size) and at most 0.20 eV, in 9 cases.", "With three times the starts, on the same potential, 1 of 119 states and 1 of 15 tops were new or over 0.05 eV lower."], "sites": [{"site_under_the_outermost_atoms_Å": 0.0, "the_guest_lies": "in the site", "formation_energy_eV": {"rev-vdW-DF2": 0.22, "RPBE": 0.25, "BEEF-vdW": 0.25, "r²SCAN+rVV10": 0.1, "range": "0.15 eV, 73% of their mean size", "signs": "agree"}, "energy_over_that_at_4.6_Å_eV": {"rev-vdW-DF2": 0.12, "RPBE": 0.11, "BEEF-vdW": 0.09, "r²SCAN+rVV10": -0.33, "range": "0.45 eV, 277% of their mean size", "signs": "differ"}, "in_rev-vdW-DF2": {"move_off_the_site_Å": 0.44, "height_over_the_clean_face's_outermost_atoms_Å": 0.44, "nearest_neighbours_Å": {"Ni": [2.52, 2.52, 2.52], "Si": [2.88, 2.88, 2.88]}, "bader_charge_e": 1.3, "largest_move_of_a_film_atom_Å": 0.06, "it_and_its_neighbours_Å": "Zr 0.00 0.00 0.44; Ni -1.94 1.12 -0.71; Ni 1.94 1.12 -0.71; Ni 0.00 -2.24 -0.71; Si -1.90 -1.10 -1.42; Si 0.00 2.20 -1.42; Si 1.90 -1.10 -1.42"}}, {"site_under_the_outermost_atoms_Å": 1.4, "the_guest_lies": "in the site", "formation_energy_eV": {"rev-vdW-DF2": 0.38, "RPBE": 0.36, "BEEF-vdW": 0.34, "r²SCAN+rVV10": 0.54, "range": "0.20 eV, 49% of their mean size", "signs": "agree"}, "energy_over_that_at_4.6_Å_eV": {"rev-vdW-DF2": 0.27, "RPBE": 0.23, "BEEF-vdW": 0.18, "r²SCAN+rVV10": 0.11, "range": "0.16 eV, 81% of their mean size", "signs": "agree"}, "in_rev-vdW-DF2": {"move_off_the_site_Å": 0.78, "height_over_the_clean_face's_outermost_atoms_Å": -0.93, "nearest_neighbours_Å": {"Ni": [2.55, 2.58, 2.67, 2.92], "Si": [2.78, 2.83, 2.88, 2.89, 2.93]}, "bader_charge_e": 1.47, "largest_move_of_a_film_atom_Å": 1.45, "it_and_its_neighbours_Å": "Zr 0.00 0.00 -0.93; Ni -1.64 -1.95 -0.77; Ni 0.83 2.42 -0.63; Ni 2.26 -1.41 -0.72; Si 2.50 0.78 0.00; Si -2.27 -0.13 0.75; Si 0.54 1.97 -2.96; Si 0.50 -2.71 -0.06; Ni 0.39 -0.22 -3.81; Si -1.41 -1.47 -3.03"}}, {"site_under_the_outermost_atoms_Å": 3.0, "the_guest_lies": "in the site", "formation_energy_eV": {"rev-vdW-DF2": -0.22, "RPBE": -0.2, "BEEF-vdW": -0.18, "r²SCAN+rVV10": 0.04, "range": "0.26 eV, 162% of their mean size", "signs": "differ"}, "energy_over_that_at_4.6_Å_eV": {"rev-vdW-DF2": -0.32, "RPBE": -0.33, "BEEF-vdW": -0.34, "r²SCAN+rVV10": -0.39, "range": "0.07 eV, 20% of their mean size", "signs": "agree"}, "in_rev-vdW-DF2": {"move_off_the_site_Å": 0.16, "height_over_the_clean_face's_outermost_atoms_Å": -2.87, "nearest_neighbours_Å": {"Ni": [2.44, 2.49, 2.49, 2.49], "Si": [2.74, 2.74, 2.74, 2.81, 2.81, 2.81]}, "bader_charge_e": 1.4, "largest_move_of_a_film_atom_Å": 0.29, "it_and_its_neighbours_Å": "Zr 0.00 0.00 -2.87; Ni 0.00 0.00 -0.43; Ni -2.00 1.15 -3.82; Ni 2.00 1.15 -3.82; Ni 0.00 -2.31 -3.82; Si -1.97 1.14 -1.35; Si 1.97 1.14 -1.35; Si 0.00 -2.28 -1.35; Si 1.93 -1.11 -4.60; Si 0.00 2.22 -4.60; Si -1.93 -1.11 -4.60"}}, {"site_under_the_outermost_atoms_Å": 4.6, "the_guest_lies": "in the site", "formation_energy_eV": {"rev-vdW-DF2": 0.1, "RPBE": 0.13, "BEEF-vdW": 0.16, "r²SCAN+rVV10": 0.43, "range": "0.33 eV, 161% of their mean size", "signs": "agree"}, "in_rev-vdW-DF2": {"move_off_the_site_Å": 0.09, "height_over_the_clean_face's_outermost_atoms_Å": -4.52, "nearest_neighbours_Å": {"Ni": [2.48, 2.48, 2.48, 2.5], "Si": [2.76, 2.76, 2.76, 2.77, 2.77, 2.77]}, "bader_charge_e": 1.39, "largest_move_of_a_film_atom_Å": 0.31, "it_and_its_neighbours_Å": "Zr 0.00 0.00 -4.52; Ni 2.02 -1.16 -3.67; Ni 0.00 2.33 -3.67; Ni -2.02 -1.16 -3.67; Ni 0.00 0.00 -7.02; Si 1.95 1.13 -2.93; Si -1.95 1.13 -2.93; Si 0.00 -2.26 -2.93; Si 0.00 2.26 -6.13; Si 1.95 -1.13 -6.13; Si -1.95 -1.13 -6.13"}}], "doubts": ["Some of these results are doubtful; see the notes after them."], "notes_on_the_results": {"doubts": ["The state at 1.4 Å has one of the film's atoms 1.4 Å off its site, so its energy includes that rearrangement."]}, "run_times": ["rev-vdW-DF2 single points on a crystal at several volumes in VASP, 3 runs (2 to 3 atoms): 289 to 471 s each on 16 vCPUs (AMD EPYC, Intel Xeon).", "RPBE single points on a crystal at several volumes in VASP, 3 runs (2 to 3 atoms): 23 to 52 s each on 16 vCPUs (AMD EPYC, Intel Xeon).", "BEEF-vdW single points on a crystal at several volumes in VASP, 3 runs (2 to 3 atoms): 356 to 430 s each on 16 vCPUs (AMD EPYC, Intel Xeon).", "r²SCAN+rVV10 single points on a crystal at several volumes in VASP, 3 runs (2 to 3 atoms): 172 to 367 s each on 16 vCPUs (AMD EPYC).", "a search with the learned potential PET-MAD, 5 runs (48 atoms): 31 to 82 s each on 16 vCPUs (AMD EPYC).", "rev-vdW-DF2 relaxation of a slab in VASP, with the learned potential PET-MAD choosing the steps, 8 runs (48 atoms): 312 to 853 s each on 16 vCPUs (AMD EPYC, Intel Xeon).", "rev-vdW-DF2 single point on a slab in VASP, with Bader's charges by critic2, 5 runs (48 atoms): 316 to 761 s each on 16 vCPUs (AMD EPYC, Intel Xeon).", "RPBE, BEEF-vdW and r²SCAN+rVV10 single points on a slab in VASP, 5 runs (48 atoms): 1,618 to 2,052 s each on 16 vCPUs (AMD EPYC, Intel Xeon).", "rev-vdW-DF2 test for spin in VASP, 5 runs (48 atoms): 588 to 1,072 s each on 16 vCPUs (AMD EPYC, Intel Xeon)."]}